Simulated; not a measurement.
{"formula": "Ag2CdSnS4", "space_group": "I-42m", "property": "point defect", "of": {"defect": "Ag on Cd's site"}, "method": {"name": "HSE06 supercell at one k-point, with the atoms held where r²SCAN+rVV10 left them after a search in PBEsol, and corrected for its size", "program": "VASP 6.6.1, with our DFT code for the band gap and the permittivities, and pydefect 0.10.1 for the correction", "known_error": "This sort of defect wasn't checked systematically, but donors' levels deeper than 0.1 eV were 0.3 eV from measured ones on average, and anion vacancies' 0.5 eV."}, "notes": ["Charges from +1 to −3 were calculated, in a supercell of 48 atoms whose images lie 10.8 Å apart. There, at one mean-value k-point, away from Γ, VASP relaxed 14 defect structures with PBEsol, and then, with r²SCAN+rVV10, the best at each charge that the defect held. A relaxation stops, often at its first step in the second functional, once it is predicted to gain under 4 meV more in the first or 8 meV in the second, and that gain is counted. One that runs out of steps may have up to 50 meV left. The size correction (after Kumagai and Oba) uses a static permittivity of 9.0 to 10.2 by axis.", "Where Ag has a partly filled d or f shell, its levels are less sure, since its structures and spins are r²SCAN's, and a hybrid too can misplace such a shell.", "Only the nearest neighbours are listed, so longer bonds may be left out.", "The remaining notes are on the crystal's structure and ground state.", "r²SCAN+rVV10 puts Cu's and Ag's filled d levels too high, so such a compound's gap is typically 0.6 to 1.1 eV too narrow, and can close."], "caution": "Some of these results are doubtful; see the notes after them.", "structure": {"cell": {"a": 5.705, "c": 11.887}, "sites": [["Ag", "4d", 0, 0.5, 0.25], ["Cd", "2a", 0, 0, 0], ["Sn", "2b", 0, 0, 0.5], ["S", "8i", 0.24, 0.24, 0.3784]], "relaxed_in": "r²SCAN+rVV10", "starting_structure": "a calculated one from the Alexandria database"}, "values": {"host_band_gap_eV": 1.31, "stable_charges": [0, -1], "transition_levels": [{"charges": "0/-1", "above_valence_band_eV": null, "below_conduction_band_eV": null}]}, "ground_state": {"method": "r²SCAN+rVV10", "program": "our DFT code", "energy_above_hull_meV_per_atom": 13, "magnetic_order": "none"}, "notes_on_the_results": {"notes": ["VASP then ran HSE06 on three of the defect's structures and on the perfect cell, with the atoms held. Those are the states that were stable in r²SCAN or might become so, and the hybrid hasn't tested any other charge. The valence-band top is the perfect cell's highest level, moved by r²SCAN's step from its k-point to the true top, and the gap of 1.3 eV is HSE06's by our DFT code. These values leave out spin–orbit coupling, which narrows the ground state's gap by 0.03 eV.", "A carrier is widely spread in the hybrid. In so small a cell its exchange with itself and the size correction then make its level too deep, so that isn't settled. In our tests such acceptors came out 0.15 to 0.35 eV deeper than measured.", "As the Fermi level rises through the gap, the defect's charge goes from 0 to −1. (0/−1) isn't settled, and came out 0.27 eV above the valence-band top and 1.04 eV below the conduction-band bottom. No positive state was found to be stable in the gap (though the crossing (+1/0) lies only 0.03 eV inside the valence band).", "Counting from the valence-band top, the study from r²SCAN+rVV10's energies, in the same gap, has (0/−1) at 0.17 eV.", "At a charge of −1, it has 4 S at 2.52 Å, where Cd had 4 S at 2.55 Å. At a charge of 0, with one unpaired electron, it has 4 S at 2.51 Å, where Cd had 4 S at 2.55 Å.", "At a charge of 0 a carrier has a wide orbital, which in so small a cell gains up to 0.11 eV too much by exchange with itself, so it may be bound that much less.", "The remaining notes are on the crystal's structure and ground state.", "Another structure of this formula, one from OQMD in space group Pc, lies 7 meV per atom below the crystal."]}, "run_times": {"this_property": ["Our DFT code, r²SCAN single point, 2 runs (8 atoms): 8 s (75 k-points) and 12 s (200 k-points) on 4 vCPUs (AMD EPYC).", "Our DFT code, r²SCAN single point with band energies, 3 runs (8 atoms): from 11 s (5×5×5 k-mesh, bands at 4 k-points) to 25 s (147 k-points, bands at 70 k-points) on 4 vCPUs (AMD EPYC), summing to 48 s.", "Our DFT code, HSE06 single point with band energies (8 atoms, 75 k-points, bands at 1 k-point): 40 s on 16 vCPUs (AMD EPYC).", "Our DFT code, r²SCAN DFPT Γ-point phonons, permittivity and Born charges with their ground state (8 atoms, 200 k-points, 600-point k-mesh for the density and further k-points of its own for the field's response): 59 s on 16 vCPUs (AMD EPYC).", "pydefect, finite-size charge corrections, 16 runs: 2 to 5 s each on 4 vCPUs (AMD EPYC), summing to 60 s.", "Its runs, timed or not, include those on the perfect crystal, and the semilocal search for the defect's structures."]}}